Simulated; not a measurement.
{"formula": "Hf3Zr3CuSb2", "space_group": "P-62m", "property": "relaxed structure and formation energy", "method": {"name": "r²SCAN", "program": "dft", "known_error": "On compounds other than oxides and halides in our tests, it missed measured formation enthalpies by 0.06 eV per atom and volumes by 1.6% on average. Its competing phases and elements may have used any of our builds. Put on one zero, their energies agreed within 0.13 meV per atom in nine of ten, but about one magnetic run in fifty ended in another state."}, "notes": ["A learned potential took the relaxation's first steps, and DFT finished it. No distortion of lower symmetry was looked for, except any that an order of spins or orbitals brings, so the crystal may be unstable against one.", "The values with spin–orbit coupling rest on a further run, with no atom moved. All the others leave it out.", "The hull is built from a list of measured and predicted phases of these elements, in the same method. Most of those were relaxed by a learned potential and then loosely by DFT, which in a few left the potential's cell as it was.", "In our tests the cohesive energies of 22 transition metals missed by 0.4 eV per atom on average, and a compound carries its elements' errors in proportion.", "The states at the Fermi level are averaged over about 0.1 eV.", "The formation energy is relative to hcp Hf, ω-Zr (lower in r²SCAN than its usual form), fcc Cu and rhombohedral Sb."], "structure": {"cell": {"a": 7.693, "c": 3.725}, "sites": [["Hf", "3f", 0.4009, 0, 0], ["Zr", "3g", 0.7568, 0, 0.5], ["Cu", "1a", 0, 0, 0], ["Sb", "2d", "1/3", "2/3", 0.5]], "relaxed_in": "r²SCAN", "before_relaxation": {"source": "a calculated one from the Open Quantum Materials Database", "space_group": "P-62m", "cell": {"a": 7.733, "c": 3.716}, "sites": [["Hf", "3f", 0.3995, 0, 0], ["Zr", "3g", 0.7545, 0, 0.5], ["Cu", "1a", 0, 0, 0], ["Sb", "2d", "1/3", "2/3", 0.5]]}}, "values": {"formation_energy_eV_per_atom": -0.472, "energy_above_hull_meV_per_atom": 96, "cohesive_energy_eV_per_atom": 5.49, "band_gap_eV": 0.0, "states_at_fermi_level_per_eV_per_atom": 0.83, "unenhanced_sommerfeld_coefficient_mJ_per_K2_per_mol_of_atoms": 1.95, "density_g_per_cm3": 9.71, "volume_Å3_per_atom": 21.22, "magnetic_order": "none", "formation_energy_with_spin_orbit_eV_per_atom": -0.471, "band_gap_with_spin_orbit_eV": 0.0, "states_at_fermi_level_with_spin_orbit_per_eV_per_atom": 0.82, "dimensions_of_bonding": 3, "is_polar": false, "nearest_neighbours_Å": {"Zr–Cu": 2.64, "Zr–Sb": 2.97, "Hf–Sb": 3.0}, "neighbours": {"Hf": "4 Sb at 3.00 Å, 1 Cu at 3.08 Å, 6 Zr (4 at 3.27 and 2 at 3.31 Å) and 2 Hf at 3.73 Å", "Zr": "2 Cu at 2.64 Å (90° apart), 2 Sb at 2.97 Å, 4 Zr (2 at 3.24 and 2 at 3.73 Å) and 6 Hf (4 at 3.27 and 2 at 3.31 Å)", "Cu": "6 Zr at 2.64 Å and 3 Hf at 3.08 Å", "Sb": "3 Zr at 2.97 Å and 6 Hf at 3.00 Å"}, "shortest_distances_of_other_pairs_Å": {"Cu–Cu": 3.73, "Sb–Sb": 3.73}, "lowest_mixture_of_other_formulas": [{"formula": "Zr5CuSb3", "space_group": "P6_3/mcm", "share_of_atoms": 0.6, "formation_energy_eV_per_atom": -0.776, "structure_is_from": "the Materials Project"}, {"formula": "Hf", "share_of_atoms": 0.178}, {"formula": "Hf2Cu", "space_group": "I4/mmm", "share_of_atoms": 0.133, "formation_energy_eV_per_atom": -0.153, "structure_is_from": "the Materials Project"}, {"formula": "Hf3Sb", "space_group": "I-4", "share_of_atoms": 0.089, "formation_energy_eV_per_atom": -0.439, "structure_is_from": "the Materials Project"}], "energy_above_that_mixture_meV_per_atom": 53}, "notes_on_the_results": {"notes": ["The crystal lies 96 meV per atom above another structure of this formula, one from OQMD in space group P-62m too but with its atoms arranged differently. That structure has a formation energy of −0.568 eV per atom and 21.2 Å³ per atom, and is listed with 9 atoms in its primitive cell. On its own mesh of k-points, that structure's gap is zero in r²SCAN.", "No lower state came from starting with parallel or opposed spins."]}, "run_times": {"relaxation_and_ground_state": ["The learned potential PET-MAD, first guess at the structure, which DFT may not use (9 atoms): 9 s on 4 vCPUs (AMD EPYC).", "r²SCAN single point, 12 runs: from 22 s (9 atoms, 250 k-points, light settings) to 1.7 min (18 atoms, 5×5×5 k-mesh, spin-polarised, light settings) on 4 vCPUs (Intel Xeon), summing to 11 min.", "r²SCAN single point, 5 runs (18 atoms, spin-polarised, light settings): from 32 s to 88 s (both of those: 180 k-points) on 16 vCPUs, summing to 4.4 min.", "r²SCAN relaxation (9 atoms, 250 k-points, 4 steps): 38 s on 4 vCPUs (Intel Xeon).", "r²SCAN single point with band energies (9 atoms, 275 k-points, bands at 132 k-points): 30 s on 16 vCPUs (Intel Xeon).", "r²SCAN single point with density of states (9 atoms, 128 k-points, 1,024-point k-mesh for the density of states): 53 s on 4 vCPUs (Intel Xeon).", "r²SCAN+SOC single point with density of states (9 atoms, 128 k-points, 1,024-point k-mesh for the density of states): 58 s on 16 vCPUs (Intel Xeon).", "Together these used 2.4 vCPU-hours."]}}